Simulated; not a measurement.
{"formula": "KCr4O8", "space_group": "I4/m", "property": "magnetic ground state among collinear orders", "method": {"name": "r²SCAN+U (U = 1 eV on Cr)", "program": "dft", "known_error": "On oxides and halides with a U in our tests, it told rightly whether a magnet has a net moment or is an antiferromagnet in 158 of 184, missed measured ordered moments by 0.3 μB on average, and gave an order to 10 of 11 that really have none. Its competing phases and elements may have used one too. Put on one zero, their energies agreed within 0.13 meV per atom in nine of ten, but about one magnetic run in fifty ended in another state."}, "notes": ["The moments are spins alone, and a site's is that within a sphere whose radius is about 0.4 of its atom's shortest bond.", "A label such as O1 counts that element's sites, in the structure's order.", "The polarisation is averaged over about 0.1 eV."], "caution": "Some of these results are doubtful; see the notes after them.", "values": {"magnetic_order": "ferromagnetic", "kind_of_order_is_decided_in_this_method": true, "net_moment_μB_per_formula_unit": 9.0, "magnetisation_T": 0.75, "site_moments_μB": {"Cr": 2.0, "O1": -0.17}, "spin_polarisation_at_fermi_level_percent": 100, "whole_band_gap_of_the_insulating_spin_eV": 3.82, "list_of_orders": [{"order": "parallel spins", "energy_meV_per_magnetic_atom": 0}, {"order": "spins opposed in half of the Cr–Cr pairs at 2.94 Å and none at 3.42 Å", "energy_meV_per_magnetic_atom": 25}, {"order": "spins opposed in 1/8 of the Cr–Cr pairs at 2.94 Å and half at 3.42 Å", "energy_meV_per_magnetic_atom": 87}, {"order": "spins opposed in none of the Cr–Cr pairs at 2.94 Å and half at 3.42 Å", "energy_meV_per_magnetic_atom": 98}]}, "measured": ["The measured magnetic order is ferromagnetic, at low temperature (quoted by Arévalo‐López et al., Advanced Science, 2025).", "A real order can be non-collinear, or repeat over a longer distance than any of the few arrangements that are calculated.", "Measured: saturation moment per atom 0.68 μB."], "structure": {"cell": {"a": 9.766, "c": 2.945}, "sites": [["K", "2a", 0, 0, 0], ["Cr", "8h", 0.1524, 0.3361, 0], ["O", "8h", 0.0396, 0.6626, 0], ["O", "8h", 0.2975, 0.6542, 0]], "relaxed_in": "r²SCAN+U (U = 1 eV on Cr)", "starting_structure": "a calculated one from the Materials Project"}, "ground_state": {"method": "r²SCAN+U", "program": "dft", "energy_above_hull_meV_per_atom": 8}, "notes_on_the_results": {"notes": ["By their coarse meshes of k-points, the list's energies can be several meV off.", "This is the lowest state found from 16 collinear starts. The list's distances and energies, per Cr, are from rougher runs with fewer k-points, on the structure relaxed from parallel spins. The list leaves out further states, from +133 up.", "The electrons with a U may settle in several states, and this is the lowest that a search found in this cell.", "It is a half-metal, with its gap in the minority spin.", "The crystal comes out as a metal with its U, which suits insulators: a U favours moments, and an order of charges or orbitals that would open a gap can be missed."]}}